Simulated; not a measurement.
{"formula": "ScGe", "space_group": "Cmcm", "property": "phonon spectrum", "method": {"name": "harmonic phonons by finite displacements in r²SCAN", "program": "The DFT code for the forces and phonopy 4.13 for the interpolation, with our own scripts for the force constants and sums", "known_error": "In our tests on crystals that r²SCAN makes metals without moments, the entropy at 298 K was typically 2% from the measured one and at worst 13% too low (13 crystals), the highest optical frequency at Γ, without any longitudinal shift, typically 4% and at worst 14% (14), and the zone's boundary wasn't tested."}, "notes": ["The force constants are from frozen waves at 9 distinct wavevectors, on a superlattice that is at least 8 Å across.", "The electrons are smeared by 0.15 eV, which weakens any anomaly that comes from the Fermi surface.", "On a superlattice under 10 Å across the displacements may be off by 5% or more, since it has few of the long waves on which they rest.", "The sums over the modes are given whether or not the crystal survives to each temperature, and leave out anharmonicity, thermal expansion and the electrons' part.", "The k-points can move a metal's low modes far: in our tests a denser mesh raised one by half in one metal, and made a large imaginary one real in another.", "An instability that the Fermi surface causes between the calculated wavevectors could be missed, as could a weak one to a uniform strain.", "The Debye temperature is that of a Debye spectrum with the same mean frequency, and can lie far from the usual one, which rests on the sound waves.", "The dispersion's lines are in the reciprocal axes of the conventional cell, and run from Γ up to the wave that doubles the primitive cell. A point with * is interpolated, which is least sure for the lowest branches, and can make a real mode imaginary. On a superlattice under 10 Å across, a low mode with * can be off by half or more, as one was in our test of HfVGe.", "Wavevectors q are in the reciprocal axes of the conventional cell."], "values": {"has_imaginary_modes": false, "highest_frequency_cm-1": 276, "optical_frequencies_at_gamma_cm-1": [118, 162, 172, 217, 232, 249, 261, 265, 268], "frequencies_at_zone_boundary_cm-1": {"q = (1, 0, 0)": [66, 82, 106, 138, 140, 192, 200, 234, 246, 253, 254, 276], "q = (0, 0, 1/2)": [104, 104, 158, 158, 179, 179, 213, 213, 227, 227, 248, 248], "q = (1/2, 1/2, 0)": [107, 144, 162, 172, 180, 188, 203, 212, 219, 224, 237, 248], "q = (1/2, 1/2, 1/2)": [111, 111, 133, 133, 146, 146, 221, 221, 246, 246, 263, 263], "q = (1, 0, 1/2)": [134, 134, 158, 158, 187, 187, 211, 211, 229, 229, 244, 244]}, "dispersion_cm-1": {"(ζ, 0, 0)": {"ζ = 0": [0, 0, 0, 118, 162, 172, 217, 232, 249, 261, 265, 268], "ζ = 1/4*": [64, 88, 109, 144, 172, 176, 213, 219, 235, 252, 256, 259], "ζ = 1/2*": [105, 144, 158, 180, 189, 192, 197, 201, 215, 234, 235, 248], "ζ = 3/4*": [104, 118, 123, 147, 155, 195, 205, 229, 236, 241, 242, 263], "ζ = 1": [66, 82, 106, 138, 140, 192, 200, 234, 246, 253, 254, 276]}, "(0, ζ, 0)": {"ζ = 0": [0, 0, 0, 118, 162, 172, 217, 232, 249, 261, 265, 268], "ζ = 1/4*": [23, 28, 53, 117, 158, 169, 219, 234, 250, 258, 262, 271], "ζ = 1/2*": [44, 53, 101, 114, 151, 166, 222, 239, 248, 252, 257, 274], "ζ = 3/4*": [60, 73, 110, 133, 142, 171, 218, 236, 244, 253, 254, 275], "ζ = 1": [66, 82, 106, 138, 140, 192, 200, 234, 246, 253, 254, 276]}, "(0, 0, ζ)": {"ζ = 0": [0, 0, 0, 118, 162, 172, 217, 232, 249, 261, 265, 268], "ζ = 1/8*": [29, 48, 63, 124, 160, 167, 222, 228, 254, 258, 262, 262], "ζ = 1/4": [57, 94, 121, 140, 151, 162, 217, 230, 248, 249, 253, 259], "ζ = 3/8*": [82, 128, 133, 156, 165, 169, 207, 228, 232, 239, 244, 256], "ζ = 1/2": [104, 104, 158, 158, 179, 179, 213, 213, 227, 227, 248, 248]}}, "density_of_states": {"bin_width_cm-1": 20, "percent_of_modes": [0, 0, 1, 2, 3, 9, 10, 12, 10, 3, 13, 13, 19, 4]}, "mean_frequency_cm-1": 186, "mean_frequency_by_element_cm-1": {"Sc": 209, "Ge": 163}, "debye_temperature_of_the_mean_frequency_K": 357, "widest_gap_cm-1": 0, "zero_point_energy_meV_per_atom": 34.7, "vibrational_free_energy_meV_per_atom": {"50 K": 34, "100 K": 32, "200 K": 16, "298 K": -10, "600 K": -132, "1000 K": -354}, "vibrational_entropy_J_per_K_mol_atoms": {"50 K": 1.8, "100 K": 8.3, "200 K": 20.9, "298 K": 29.9, "600 K": 46.6, "1000 K": 59.2}, "isochoric_heat_capacity_J_per_K_mol_atoms": {"50 K": 4.9, "100 K": 14.3, "200 K": 21.3, "298 K": 23.2, "600 K": 24.5, "1000 K": 24.8}, "isochoric_specific_heat_at_298_K_J_per_g_K": 0.395, "mean_on_site_force_constant_N_per_m": {"Sc": 122, "Ge": 126}, "rms_displacement_along_one_axis_at_298_K_Å": {"Sc": 0.076, "Ge": 0.076}, "rms_displacement_along_one_axis_at_0_K_Å": {"Sc": 0.044, "Ge": 0.04}, "rms_displacement_by_axis_at_298_K_Å": {"Sc": {"a": 0.075, "b": 0.074, "c": 0.078}, "Ge": {"a": 0.075, "b": 0.079, "c": 0.074}}}, "structure": {"cell": {"a": 4.013, "b": 10.085, "c": 3.767}, "sites": [["Sc", "4c", 0, 0.1364, 0.25], ["Ge", "4c", 0, 0.4102, 0.25]], "relaxed_in": "r²SCAN", "starting_structure": "a calculated one from the Materials Project"}, "ground_state": {"method": "r²SCAN", "program": "dft", "energy_above_hull_meV_per_atom": 0, "magnetic_order": "none"}, "notes_on_the_results": {"notes": ["The zone's boundary is listed only where a wave doubles the cell. The softest mode there has 71% of its kinetic energy on Ge and 29% on Sc, and moves the atoms mostly along c. Ge moves furthest.", "The spectrum has no gap wider than 6 cm⁻¹."]}, "run_times": {"this_property": ["r²SCAN single point (4 atoms, 1,920 k-points): 15 s on 4 vCPUs (AMD EPYC).", "r²SCAN single point, 27 runs: from 12 s (4 atoms, 1,920 k-points) to 2.0 min (16 atoms, 480 k-points) on 16 vCPUs, summing to 22 min.", "phonopy, phonon spectrum and thermal properties from given force constants (4 atoms): 1 s on 4 vCPUs (AMD EPYC).", "phonopy, phonon density of states from given force constants (4 atoms): 1 s on 4 vCPUs (AMD EPYC).", "phonopy, phonon dispersion from given force constants (4 atoms): 1 s on 4 vCPUs (AMD EPYC).", "Together these used 5.9 vCPU-hours."]}}